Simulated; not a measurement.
{"formula": "NbMnAl", "space_group": "Imma", "property": "relaxed structure and formation energy", "method": {"name": "r²SCAN", "program": "dft", "known_error": "On magnetic metals in our tests, it missed measured formation enthalpies by 0.08 eV per atom and volumes by 2% on average. Its competing phases and elements may have used any of our builds. Put on one zero, their energies agreed within 0.13 meV per atom in nine of ten, but about one magnetic run in fifty ended in another state."}, "notes": ["A learned potential took the relaxation's first steps, and DFT finished it. No distortion of lower symmetry was looked for, except any that an order of spins or orbitals brings, so the crystal may be unstable against one.", "The hull is built from a list of measured and predicted phases of these elements, in the same method. Most of those were relaxed by a learned potential and then loosely by DFT, which in a few left the potential's cell as it was.", "In our tests the cohesive energies of 22 transition metals missed by 0.4 eV per atom on average, and a compound carries its elements' errors in proportion.", "The states at the Fermi level are averaged over about 0.1 eV.", "The formation energy is relative to bcc Nb, antiferromagnetic δ-Mn (lower in r²SCAN than its usual form) and fcc Al.", "Our list of phases has no other structure of this formula, so none was compared.", "r²SCAN can give a metal moments that are too large, or that the real one lacks, and can choose the wrong order.", "r²SCAN's large moments on Mn made several metals' volumes over 5% too large in our tests."], "values": {"formation_energy_eV_per_atom": -0.329, "energy_above_hull_meV_per_atom": 0, "cohesive_energy_eV_per_atom": 4.75, "band_gap_eV": 0.0, "states_at_fermi_level_per_eV_per_atom": 0.34, "unenhanced_sommerfeld_coefficient_mJ_per_K2_per_mol_of_atoms": 0.8, "density_g_per_cm3": 6.33, "volume_Å3_per_atom": 15.3, "magnetic_order": "antiferromagnetic", "kind_of_order_is_decided_in_this_method": true, "net_moment_μB_per_formula_unit": 0.0, "dimensions_of_bonding": 3, "is_polar": false, "nearest_neighbours_Å": {"Mn–Mn": 2.47, "Mn–Al": 2.53, "Nb–Al": 2.94}, "neighbours": {"Nb": "6 Al (4 at 2.94 and 2 at 2.95 Å), 6 Mn (4 at 2.99 and 2 at 3.00 Å) and 4 Nb (2 at 3.00 and 2 at 3.20 Å)", "Mn": "2 Mn at 2.47 Å, 4 Al at 2.53 Å and 6 Nb (4 at 2.99 and 2 at 3.00 Å) [icosahedron]", "Al": "4 Mn at 2.53 Å, 2 Al at 2.59 Å and 6 Nb (4 at 2.94 and 2 at 2.95 Å) [icosahedron]"}, "lowest_mixture_of_other_formulas": [{"formula": "Mn2NbAl", "space_group": "Fm-3m", "share_of_atoms": 0.444, "formation_energy_eV_per_atom": -0.233, "structure_is_from": "the Materials Project"}, {"formula": "Nb2Al", "space_group": "P4_2/mnm", "share_of_atoms": 0.333, "formation_energy_eV_per_atom": -0.349, "structure_is_from": "the Materials Project"}, {"formula": "MnAl", "space_group": "P4/mmm", "share_of_atoms": 0.222, "formation_energy_eV_per_atom": -0.324, "structure_is_from": "the Materials Project"}], "energy_above_that_mixture_meV_per_atom": -37}, "structure": {"cell": {"a": 4.94, "b": 5.176, "c": 7.179}, "sites": [["Nb", "4e", 0, 0.25, 0.6313], ["Mn", "4c", 0.25, 0.25, 0.25], ["Al", "4a", 0, 0, 0]], "relaxed_in": "r²SCAN", "before_relaxation": {"source": "a calculated one from the Alexandria database", "space_group": "Imma", "cell": {"a": 4.812, "b": 5.107, "c": 7.031}, "sites": [["Nb", "4e", 0, 0.25, 0.6264], ["Mn", "4c", 0.25, 0.25, 0.25], ["Al", "4a", 0, 0, 0]]}}, "run_times": {"relaxation_and_ground_state": ["The learned potential PET-OMat, first guess at the structure, which DFT may not use (6 atoms): 9 s on 4 vCPUs (AMD EPYC).", "r²SCAN single point, 2 runs (6 atoms, spin-polarised): 13 s (5×5×5 k-mesh) and 29 s (8×8×8 k-mesh, light settings) on 4 vCPUs (AMD EPYC).", "r²SCAN relaxation, 3 runs (spin-polarised, 6 steps): from 12 s (6 atoms, 8×8×8 k-mesh) to 38 s (24 atoms, 120 k-points) on 16 vCPUs (AMD EPYC), summing to 68 s.", "r²SCAN single point, 6 runs (6 atoms): from 8 s (8×8×8 k-mesh, light settings) to 23 s (10×10×10 k-mesh, spin-polarised) on 4 vCPUs (AMD EPYC), summing to 90 s.", "r²SCAN single point, 14 runs (spin-polarised): from 7 s (12 atoms, 216 k-points, light settings) to 37 s (24 atoms, 128 k-points, light settings) on 16 vCPUs, summing to 3.5 min.", "r²SCAN single point with band energies (12 atoms, 480 k-points, bands at 220 k-points, spin-polarised): 25 s on 16 vCPUs (AMD EPYC).", "Together these used 90 vCPU-minutes."]}}